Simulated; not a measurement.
{"title": "The residual resistivity of TiSi2 (C54) with a long-range order of 0.74", "composition, at.%": {"Ti": 33.3, "Si": 66.7}, "the perfect crystal": "TiSi2 (C54), Fddd (70)", "series": ["The residual resistivity of TiSi2 (C54) as it loses its order", "The residual resistivity of silicides with a long-range order of about 0.75"], "method": "The Kubo–Greenwood formula, summed by our own script on the levels and velocities of plane-wave PAW DFT in VASP 6.6.1, in r²SCAN, PBEsol and LDA, all on structures that PBEsol relaxed at 400 eV on 2×2×2 k-points. Each method has one self-consistent run on each cell, on 8 other inequivalent k-points, at 400 eV, with a Gaussian smearing of 0.1 eV and the PBE PAW datasets Si and Ti_pv. The runs have no spin, and no moments were tried. A periodic cell conducts perfectly by itself, so each one's conductivity, as a mean over directions, was summed with an added scattering rate η of 0.1 to 0.5 eV (a Lorentzian's half width), and fitted to 1/(ρ + aη) + cη. The result is the cells' mean ρ, and the extrapolation is our own. The atoms are at rest, so it leaves out phonons, as well as grain boundaries, surfaces, spin–orbit coupling and localisation beyond the cell.", "structures found by": "Three supercells of different shapes each had 70 Ti and 140 Si sites. In each, 12 random atoms of each element swapped places. The long-range order is 1 less the shares of each element's sites that hold the other, so that 0 is random. Each cell was shaken and relaxed on the learned potential PET-MAD, and PBEsol then relaxed its atoms and its cell. The disorder is frozen in, and wasn't annealed. We didn't calculate whether the crystal would hold so much, or would hold it in this form, so a real film may instead have other defects, clusters or a second phase.", "our tests": "We compared about 680 of our results with about 3 defects for each 100 sites, in PBEsol, with the dilute limit by another method and program, which they needn't match exactly. In hosts with ample carriers, about 530 defects with no spin gave a median of 0.99 times that limit, with four fifths between 0.78 and 1.22 times, and all between 0.3 and 2.5. Another 70 weak scatterers, whose limit is under 5 µΩ·cm, gave 0.8 to 2.3 times, and 34 that were run with spin 0.2 to 1.9. In semimetals and other hosts with few carriers, 46 gave 0.1 to 3.3 times. That leaves out the cases that we call unresolved and ten whose guests lay in another place, and no larger amount was compared. The functionals share these errors, so their spread is no bound on them.", "lab check": "This method narrowly passed its lab check on crystals. r²SCAN (or PBEsol, for three with moments) was off by a factor of 1.32 on average, where our limit for passing is 1.35, against the measured residual resistivities of 21 crystals with 2 to 26% of vacancies or solutes. It gave 0.6 to 1.3 times the measured value, but 3.5 times for one nitride whose perfect crystal is unstable. It put in the right order all ten pairs that differ only in amount, and whose measured values differ by over 20%. None had interstitials or exchanged atoms, and none was of NiAl, TiN, Ru, Mo, Rh or Ir.", "results": {"r²SCAN": {"the residual resistivity, in µΩ·cm": 155, "the same from each cell alone, µΩ·cm": [145, 165, 155], "the same from η of 0.2 to 0.6 eV, µΩ·cm": 156, "the same for the perfect crystal, which should give zero, µΩ·cm": 1.1, "states at the Fermi level, per eV and atom": 0.42, "the perfect crystal's states there": 0.36, "energy over the perfect crystal, eV per atom": 0.209}, "PBEsol": {"the residual resistivity, in µΩ·cm": 154, "the same from each cell alone, µΩ·cm": [147, 163, 153], "the same from η of 0.2 to 0.6 eV, µΩ·cm": 154, "the same for the perfect crystal, which should give zero, µΩ·cm": 1.4, "states at the Fermi level, per eV and atom": 0.46, "the perfect crystal's states there": 0.39, "energy over the perfect crystal, eV per atom": 0.205}, "LDA": {"the residual resistivity, in µΩ·cm": 156, "the same from each cell alone, µΩ·cm": [149, 164, 155], "the same from η of 0.2 to 0.6 eV, µΩ·cm": 156, "the same for the perfect crystal, which should give zero, µΩ·cm": 1.4, "states at the Fermi level, per eV and atom": 0.47, "the perfect crystal's states there": 0.4, "energy over the perfect crystal, eV per atom": 0.208}}, "the methods' range, as % of their mean": 1, "each element's rough share of the states at the Fermi level within the atoms' spheres, in r²SCAN, %": {"Ti": 81, "Si": 19}, "the relaxed cells, in PBEsol": {"density, g/cm³": 4.06, "the perfect crystal's density, g/cm³": 4.18, "swelling over the perfect crystal with as many sites, % by volume (unsure by 0.5 points or more)": 2.9, "the largest principal strain of any cell against the perfect crystal, at equal volumes, % (unsure by up to 2 points)": 3.0, "rms move of the atoms from their sites, Å": 0.29, "shortest and typical distance from an atom of the first element to the nearest of the second, Å": {"Ti–Ti": [2.63, 2.9], "Ti–Si": [2.42, 2.53], "Si–Si": [2.34, 2.49]}}, "the first cell": {"vectors, Å": [[-4.617, -12.232, 4.249], [4.936, 4.093, 13.152], [-11.956, 8.299, 4.204]], "atoms, Å": [["Si", -2.4, -7.91, 9.31], ["Si", -15.27, -3.14, 10.73], ["Si", -3.37, -8.8, 6.54], ["Si", -13.98, -2.79, 12.82], ["Si", -2.0, -5.47, 8.59], ["Si", -3.3, -3.32, 6.43], ["Si", -3.43, -0.59, 6.45], ["Si", -2.14, -2.77, 8.7], ["Si", -2.44, 2.71, 8.76], ["Si", -3.31, -5.49, 15.15], ["Si", 0.3, 3.65, 8.89], ["Si", -1.18, 0.77, 6.62], ["Si", -1.26, 3.84, 6.81], ["Si", 0.17, 1.19, 8.77], ["Si", -4.63, -5.1, 12.96], ["Si", -3.69, -7.03, 11.26], ["Si", -3.38, -4.54, 10.8], ["Si", -2.12, -6.77, 13.24], ["Si", -2.25, -1.44, 13.11], ["Si", -1.01, -3.26, 10.96], ["Si", -0.97, -0.58, 10.91], ["Si", 0.21, -2.72, 13.1], ["Si", 0.29, 2.51, 13.16], ["Si", 1.4, 0.85, 10.98], ["Si", 1.51, 3.41, 11.03], ["Si", 2.63, 1.3, 13.19], ["Si", -0.87, -7.36, 15.4], ["Si", -0.92, -4.51, 15.23], ["Si", -4.54, -10.88, 4.42], ["Si", -4.67, -5.34, 4.25], ["Si", 1.42, -3.23, 15.28], ["Si", 1.37, -0.52, 15.3], ["Si", -2.19, -6.75, 4.33], ["Si", -2.2, -1.59, 4.41], ["Si", 1.42, 1.68, 6.47], ["Si", -1.05, -3.32, 2.19], ["Si", -1.0, -0.63, 2.35], ["Si", -11.82, 5.38, 8.69], ["Si", -4.72, -9.57, 8.9], ["Si", -5.94, 0.95, 6.43], ["Si", -5.95, 3.58, 6.28], ["Si", -4.77, 1.32, 8.69], ["Si", -9.39, -5.26, 12.86], ["Si", -6.27, -1.78, 14.83], ["Si", -3.67, 4.89, 6.39], ["Si", -8.17, -4.48, 10.77], ["Si", -7.03, -6.62, 12.72], ["Si", -7.1, -1.06, 12.72], ["Si", -5.79, -3.2, 10.79], ["Si", -4.63, -2.48, 12.69], ["Si", -4.71, 2.8, 13.01], ["Si", -2.17, 3.56, 12.94], ["Si", -3.43, 0.89, 10.94], ["Si", -3.47, 3.59, 10.83], ["Si", -2.16, 1.09, 13.06], ["Si", -1.3, 4.92, 10.6], ["Si", -5.87, -4.83, 15.3], ["Si", -4.23, -1.6, 17.19], ["Si", -3.1, -0.43, 15.21], ["Si", -2.12, -2.93, 17.33], ["Si", -7.07, -1.33, 4.02], ["Si", -0.8, 3.88, 15.01], ["Si", -4.53, -2.78, 4.34], ["Si", -4.36, 2.48, 4.17], ["Si", -3.54, 1.07, 2.0], ["Si", -8.08, -8.6, 6.41], ["Si", -7.59, -5.74, 8.77], ["Si", -4.46, -4.38, 8.42], ["Si", -5.85, -7.3, 6.41], ["Si", -5.86, -4.68, 6.44], ["Si", -4.61, -6.94, 8.59], ["Si", -4.65, -1.43, 8.5], ["Si", -8.28, 4.83, 6.6], ["Si", -8.32, 7.53, 6.48], ["Si", -7.15, 5.45, 8.68], ["Si", -11.7, -1.14, 12.82], ["Si", -10.59, -3.23, 10.73], ["Si", -10.55, -0.73, 10.61], ["Si", -9.39, -2.54, 12.87], ["Si", -9.44, 2.95, 13.03], ["Si", -5.9, 5.61, 15.1], ["Si", -7.91, 0.75, 10.69], ["Si", -8.16, 3.51, 10.85], ["Si", -7.03, 1.45, 12.97], ["Si", -7.03, 7.03, 12.99], ["Si", -8.21, -1.47, 19.63], ["Si", -5.95, 4.91, 10.76], ["Si", -5.92, 7.55, 10.78], ["Si", -4.83, 5.73, 12.88], ["Si", -9.26, -1.18, 17.31], ["Si", -6.85, 0.45, 17.57], ["Si", -8.32, -3.23, 15.01], ["Si", -8.34, -0.42, 15.06], ["Si", -6.88, -3.47, 17.28], ["Si", -7.02, 3.09, 17.33], ["Si", -5.96, 0.75, 15.28], ["Si", -5.86, 3.18, 15.14], ["Si", -4.4, 1.64, 17.47], ["Si", -4.83, 6.89, 17.15], ["Si", -7.46, 3.8, 4.13], ["Si", -3.23, 4.84, 15.03], ["Si", -3.51, 7.47, 14.96], ["Si", -7.15, 1.19, 4.19], ["Si", -11.74, -5.27, 8.63], ["Si", -5.58, -3.11, 19.22], ["Si", -10.61, -4.71, 6.35], ["Si", -9.29, -1.39, 8.42], ["Si", -8.36, -3.14, 6.45], ["Si", -13.21, 0.68, 10.93], ["Si", -11.62, 1.71, 12.72], ["Si", 0.16, -1.33, 8.8], ["Si", -10.64, 4.92, 10.92], ["Si", -10.62, 7.39, 10.85], ["Si", -9.43, 5.55, 13.01], ["Si", 2.58, 2.64, 8.8], ["Si", -8.13, 8.94, 10.87], ["Si", -12.85, -0.56, 15.12], ["Si", -7.02, 9.66, 13.06], ["Si", 0.16, -5.36, 13.13], ["Si", -10.64, 0.93, 15.08], ["Si", -10.61, 3.51, 15.21], ["Si", -9.48, 1.53, 17.3], ["Si", -9.38, 7.03, 17.33], ["Si", -8.34, 4.89, 15.13], ["Si", -8.22, 7.68, 15.18], ["Si", -7.01, 5.62, 17.29], ["Si", -6.91, 11.08, 17.44], ["Si", -5.82, 8.9, 15.15], ["Si", -10.59, -0.38, 19.55], ["Si", -9.47, 5.5, 4.2], ["Si", -14.19, -1.11, 8.56], ["Si", -10.34, 1.76, 10.47], ["Si", -8.19, 1.15, 19.61], ["Si", -13.07, -0.47, 6.38], ["Si", -11.79, -2.65, 8.56], ["Si", -11.84, 2.84, 8.24], ["Si", -10.65, 0.86, 6.26], ["Si", -10.63, 3.5, 6.3], ["Si", -9.28, 1.28, 8.32], ["Si", -9.45, 6.91, 8.64], ["Ti", -1.13, -6.1, 10.96], ["Ti", -1.0, 2.24, 10.88], ["Ti", -2.28, 0.0, 8.76], ["Ti", -0.92, -1.9, 15.24], ["Ti", -2.24, -4.05, 13.06], ["Ti", -3.35, -1.82, 2.22], ["Ti", 0.19, 0.0, 13.09], ["Ti", -5.67, -10.09, 6.57], ["Ti", 2.7, 3.92, 13.28], ["Ti", -1.97, -5.64, 17.34], ["Ti", -3.48, -6.02, 6.45], ["Ti", -4.6, -8.11, 4.3], ["Ti", -1.04, -1.96, 6.59], ["Ti", -2.23, -4.14, 4.27], ["Ti", 0.24, -0.02, 4.51], ["Ti", -3.59, 6.3, 10.64], ["Ti", -4.68, 4.17, 8.63], ["Ti", -6.94, -3.92, 13.01], ["Ti", -3.52, 2.11, 15.09], ["Ti", -4.61, 0.07, 13.17], ["Ti", -5.56, -0.6, 10.68], ["Ti", -1.04, 6.43, 15.38], ["Ti", -2.34, 6.13, 13.0], ["Ti", -8.22, -5.86, 6.35], ["Ti", -4.44, -4.25, 17.33], ["Ti", 0.16, 4.99, 12.69], ["Ti", -5.81, -1.9, 6.3], ["Ti", -7.09, -4.02, 4.34], ["Ti", -4.01, -2.89, 15.01], ["Ti", -3.51, 2.18, 6.55], ["Ti", -4.77, -0.09, 4.25], ["Ti", -0.93, 1.26, 15.34], ["Ti", -5.79, -5.76, 10.61], ["Ti", -6.85, -8.16, 8.67], ["Ti", -2.27, 0.91, 4.32], ["Ti", -3.24, -1.86, 10.76], ["Ti", -10.57, -1.82, 15.07], ["Ti", -11.73, -3.99, 12.89], ["Ti", -8.23, 2.2, 15.16], ["Ti", -9.44, 0.23, 12.8], ["Ti", -7.0, 4.22, 13.04], ["Ti", -4.72, 8.35, 12.91], ["Ti", -10.76, -1.9, 6.31], ["Ti", -8.35, 2.26, 6.15], ["Ti", -4.63, 4.23, 17.1], ["Ti", -5.95, 6.3, 6.54], ["Ti", -8.22, -1.89, 10.68], ["Ti", -9.53, -4.05, 8.56], ["Ti", -9.75, -7.3, 8.43], ["Ti", -5.78, 2.26, 10.89], ["Ti", -7.01, -0.1, 8.5], ["Ti", -8.24, -0.48, 6.2], ["Ti", -6.83, -3.17, 8.52], ["Ti", -7.07, 2.74, 8.52], ["Ti", 1.39, -1.96, 10.96], ["Ti", 0.16, -4.04, 8.9], ["Ti", -12.5, 3.14, 10.57], ["Ti", -8.18, 10.42, 15.24], ["Ti", -9.42, 8.29, 13.0], ["Ti", -10.51, 2.3, 19.51], ["Ti", -11.75, 0.18, 17.34], ["Ti", -13.09, 2.21, 6.25], ["Ti", -9.38, 4.26, 17.34], ["Ti", -10.64, 6.21, 6.43], ["Ti", -6.95, 8.38, 17.34], ["Ti", -12.93, -1.88, 10.69], ["Ti", -14.14, -3.95, 8.54], ["Ti", -11.81, 0.21, 8.57], ["Ti", -8.29, 6.26, 10.86], ["Ti", -9.55, 4.06, 8.74]]}, "run_times": ["relaxations with the learned potential PET-MAD, and not DFT, 4 runs (210 atoms): 32 to 143 s each on 4 vCPUs (AMD EPYC, Intel Xeon).", "PBEsol relaxation, in VASP, 7 runs (210 atoms): 601 to 6,483 s each on 32 vCPUs (AMD EPYC, Intel Xeon).", "r²SCAN single point with optical matrix elements, in VASP, 6 runs (210 atoms): 2,146 to 2,942 s each on 32 vCPUs (AMD EPYC, Intel Xeon).", "PBEsol single point with optical matrix elements, in VASP, 6 runs (210 atoms): 1,251 to 2,650 s each on 32 vCPUs (AMD EPYC).", "LDA single point with optical matrix elements, in VASP, 6 runs (210 atoms): 875 to 2,428 s each on 32 vCPUs (AMD EPYC, Intel Xeon)."]}